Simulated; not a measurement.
{"formula": "Mo2O3", "space_group": "R-3c", "property": "quasiparticle band gap", "method": {"name": "G₀W₀ from r²SCAN, without phonons or spin–orbit coupling, but for the values that name the coupling", "program": "VASP 6.6.1", "known_error": "We have no test on such magnets, and in our tests on 16 magnetic insulators of 3d metals, G₀W₀ from r²SCAN missed the measured gap, mostly an optical one, by 0.35 eV on average and by 1.1 at worst, and was usually too narrow."}, "notes": ["The d orbitals of Mo are filled as in the ground state, but neither r²SCAN nor G₀W₀ has a U.", "VASP gives the quasiparticle levels, in the ground state's magnetic order, and our own scripts extrapolate them in k-points and basis and interpolate them between k-points.", "Coordinates of k are in the reciprocal axes of the conventional cell.", "The remaining notes are on the crystal's structure and ground state.", "The gap in r²SCAN+U may be too narrow, but a U on Mo or W can also open a gap in a crystal that is really a metal.", "r²SCAN+U can choose the wrong magnetic order, or give one to a crystal that really has none."], "caution": "The crystal's structure or ground state is in some doubt; see the notes after the results.", "values": {"band_gap_eV": 1.92, "gap_type": "indirect, but nearly direct", "valence_top_at": "near k = (0, 0.33, 0.81)", "conduction_bottom_at": "near k = (0.01, 0.03, 0.6)", "least_direct_gap_eV": 1.98, "least_direct_gap_at": "near k = (0, 0.08, 0.54)", "numerical_error_eV": 0.08, "band_gap_with_spin_orbit_eV": 1.9, "band_gap_in_r²SCAN_eV": 1.58, "quasiparticle_weight_at_valence_top": 0.72, "quasiparticle_weight_at_conduction_bottom": 0.71}, "structure": {"cell": {"a": 5.293, "c": 14.885}, "sites": [["Mo", "12c", 0, 0, 0.1546], ["O", "18e", 0.3099, 0, 0.25]], "relaxed_in": "r²SCAN+U (U = 2.7 eV on Mo)", "starting_structure": "a calculated one from the Open Quantum Materials Database"}, "ground_state": {"method": "r²SCAN+U", "program": "our DFT code", "energy_above_hull_meV_per_atom": 0, "band_gap_eV": 3.4, "magnetic_order": "antiferromagnetic"}, "notes_on_the_results": {"notes": ["By their charge within the atoms' spheres, at the nearest k-points that were calculated, the states at the top are 68% Mo d and 15% O p, and those at the bottom 71% Mo d. In these runs r²SCAN's own gap is 1.58 eV. The electrons' permittivity ε∞, in the RPA on r²SCAN's orbitals, is 9.0 on the finest mesh. The quasiparticles' weights Z are 0.72 at the top and 0.71 at the bottom.", "Convergence: meshes of 4 and 8 k-points, with the screening and the empty bands cut off at 100 eV, put the two edge states 1.90 eV apart. Extrapolating the mesh changes that by +0.02 eV, and extrapolating the basis by 0.00 eV. These steps are numerical, and only their sum is G₀W₀'s gap. The basis's effect was found on a coarse mesh, with cutoffs of up to 400 eV, and carried to these states by a fit on their orbitals. The gap's numerical error is about ±0.08 eV, mostly from the k-mesh.", "With spin–orbit coupling and the spins along c, the gap is 1.90 eV. The shifts are those of like states in PBEsol+U, at the edges' k-points and others near them in energy. They are found in a fixed potential, so any reordering of the d orbitals is left out. Self-consistent r²SCAN+U was tried first, but didn't finish, or didn't reach this state or find its like levels.", "The remaining notes are on the crystal's structure and ground state.", "The crystal's relaxation moved far from the starting structure.", "The lowest calculated mixture of competing phases rests on the fitted energy of Mo, with which that metal's compounds are usually off by 0.1 eV for each of its atoms, and seldom by over 0.3. Alloys and other metal-rich compounds of Mo are left out in r²SCAN+U, and one of them might lower the mixture.", "A U works against bonds between atoms of Mo or W, and favours moments in their place. In this crystal, atoms of Mo or W have moments, and their polyhedra share edges or faces. Not all such neighbours really bond. But if these do, their moments, their couplings and the gap may be false, and a form with shorter bonds may be more stable. An oxide may also seem much more stable than it is: of 36 with such moments, the U lowered the energy above the hull in 28, and by over 100 meV per atom in 11."]}, "run_times": {"this_property": ["VASP, G₀W₀@r²SCAN quasiparticle energies with ground states in r²SCAN+U and r²SCAN, 3 runs (10 atoms, spin-polarised): from 99 s (4 k-points, 320 bands, 100 eV screening cutoff) to 8.1 min (4 k-points, 1,184 bands, 260 eV screening cutoff) on 16 vCPUs (AMD EPYC), summing to 13 min.", "VASP, G₀W₀@r²SCAN quasiparticle energies with ground states in r²SCAN+U and r²SCAN (10 atoms, 4 k-points, 2,240 bands, 400 eV screening cutoff, spin-polarised): 27 min on 32 vCPUs (Intel Xeon).", "VASP, r²SCAN+U band energies with and without spin–orbit coupling, including ground states in r²SCAN+U and r²SCAN, with its SCF unconverged (10 atoms, 4 k-points, spin-polarised): 6.0 min on 16 vCPUs (AMD EPYC).", "VASP, PBEsol+U band energies with and without spin–orbit coupling, including ground states in r²SCAN+U, r²SCAN and PBEsol+U (10 atoms, 4 k-points, spin-polarised): 75 s on 16 vCPUs (AMD EPYC).", "Together these used 20 vCPU-hours."]}}